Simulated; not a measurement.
{"fragment": "H", "formula": "H", "covered_by": "PhMe*, 2 in the cell, or 1.1 a nm²", "abbreviations": {"PhMe": "toluene, C7H8"}, "face": "Mo(110)", "about": "Part of a network of reactions for the thermal atomic layer deposition of Mo on itself. The slab was cut from the crystal at rev-vdW-DF2's lattice (a = 3.149 Å), and is 6.7 Å thick, with its lowest 50% of atoms held. In rev-vdW-DF2's tests of this slab with Cl, CO and an adatom, a finer k-mesh than the energies' moved an energy of adsorption by up to 0.03 eV (1.5%), a wider cell (where the site was the same) by 0.02 eV (0.8%), and more held layers by 0.02 eV (0.9%), where the percentages are of those energies' mean size. ", "method": "Plane-wave PAW DFT in our DFT code. rev-vdW-DF2 made the structures and vibrations, from starts that learned potentials proposed, and r²SCAN+rVV10, optB88-vdW and RPBE are single points on those structures. optB88-vdW is close kin to rev-vdW-DF2, so their agreement shows little. RPBE has no dispersion, so it binds large fragments too weakly, to the slab and to each other. A star marks what is adsorbed. Energies are electronic, with no zero-point energy unless they say so. PET-MAD ran with D3 dispersion. The slab is Mo100, with its lowest 50 atoms held, in a cell of 1.75 nm² by 25 Å, with a dipole correction. Its k-mesh is 2×2 shifted for structures and 3×3 for energies, which are extrapolated from a Gaussian smearing of 0.2 eV. Each energy had a search for lower electronic states. rev-vdW-DF2's also tested for a magnet, and the other methods have spin only where it found one. In a bond or a structure the slab's atoms are marked (s) and the layer's (l), and z is from the slab's highest atom under the layer alone. Atoms count as bonded within 1.22 times the sum of their covalent radii plus 0.1 Å, and hollows of different stacking aren't told apart. Wavenumbers are with the slab held still, so by the reduced mass the stretch of a bond to one of its atoms is too low, by up to about half where that atom is much the lighter. The layer is held still too, so the stretch of a heavy atom's bond to one of its light atoms can be several times too low. The layer's copies are spectators, and whatever the equation names is added to them. Every structure has that same count, which stay whole on the slab but are arranged anew, and its energy is taken against the layer alone, as its own search arranged it, which needn't be the lowest way. What is added can squeeze the spectators into the rest of a small cell, which can cost more than on a wide face at this coverage. Only a metal atom that is added, bare or in a complex, may bond to spectators, and not if one of its ligands is their like. Any other bond to one counts as another species, and so as another step. Whether such a layer would form, or last at a process's temperature, isn't tested here.", "the_layer_alone_in_rev-vdW-DF2": {"copies_by_their_bonds": {"C to 1 Mo (×3); C to 2 Mo (×2); C to 3 Mo": 2}}, "known_errors": ["Against 9 binding energies of H, O and small molecules on Ru, Rh and Ir, derived from measurements, the mean absolute error was 0.33 eV (29% of the mean size) in rev-vdW-DF2, 0.49 (43%) in r²SCAN+rVV10, 0.33 (29%) in optB88-vdW and 0.29 (25%) in RPBE. In rev-vdW-DF2, all of them were too strong. RPBE's error is mostly that of NH₃ and two alkanes, which it binds too weakly or not at all. In rev-vdW-DF2, 7 differences between them of over 0.2 eV (0.61 on average) were 25% off, and 100% had the right sign. So rev-vdW-DF2 missed our pass mark (0.2 eV and 25%, with differences under 50% off and 85% right in sign). Trends between faces are barely tested. No measured case had a halogen, a precursor or a large ligand, or was on Mo or a compound.", "That check is of clean faces. Among spectators only two values were checked, water's binding among O on Ru and CO's barrier to burning among O on Rh (with 0.44 of a layer, against the measured 0.5), and the mean absolute error was 0.18 eV (20% of the mean size) in rev-vdW-DF2, 0.33 (37%) in r²SCAN+rVV10, 0.18 (21%) in optB88-vdW and 0.27 (30%) in RPBE. These are too few for a pass.", "A lower arrangement may exist. A fragment that is no step's reactant has seldom had such a start.", "Of 161 random states and tops on covered faces, a search twice as long from another seed found one lower by over 0.1 eV for 29 (18%), by 1.12 eV at most, and only a higher one for 25. It found one for 1 of the 2 that had none.", "In 14 random cases with no spin in the narrower cells, VASP's r²SCAN+rVV10 gave the saddles' heights over their two ends within 0.008 eV of this program's on average (1.0% of their mean size), and 0.04 eV at worst."], "search": "The learned potential PET-MAD relaxed 69 starts, and then 32 changes to the lowest. Some were set aside, as it bonded to a spectator (1 start); a spectator broke up (1 start). Another learned potential relaxed the lowest again. DFT relaxed 4 of the proposed structures.", "reaction": "0.5 H2(g) → H*", "its_energy_eV": {"covered": {"rev-vdW-DF2": -0.72, "r²SCAN+rVV10": -0.82, "optB88-vdW": -0.69, "RPBE": -0.58, "range": "0.24 eV, 34% of their mean size (0.13 eV without RPBE)", "signs": "agree"}, "clean": {"rev-vdW-DF2": -0.7, "r²SCAN+rVV10": -0.81, "optB88-vdW": -0.67, "RPBE": -0.58}}, "rise_from_the_clean_face_eV": {"rev-vdW-DF2": -0.02, "r²SCAN+rVV10": -0.01, "optB88-vdW": -0.01, "RPBE": 0.0, "range": "0.02 eV, of values near zero (0.01 eV without RPBE)", "signs": "too near zero to tell"}, "in_rev-vdW-DF2": {"bonded": "H to 3 Mo", "bonded_on_the_clean_face": "H to 3 Mo", "bonds_to_the_slab_Å": {"H1–Mo(s)": [1.94, 2.04, 2.04]}, "bader_charge_e": -0.47, "work_function_eV": {"the_layer_alone": 3.99, "with_it": 3.99}, "wavenumbers_cm-1": "758 798 1131", "to_the_nearest_spectators_Å": ["H1–H(l) 2.68", "H1–H(l) 3.93"], "structure_Å": "H1 0.00 0.00 1.00; Mo(s) -1.46 -0.87 -0.13; Mo(s) 0.35 1.68 -0.11; Mo(s) 1.29 -0.91 -0.14; H(l) 1.04 -1.99 2.46; H(l) -3.17 1.41 2.84"}, "notes": ["Some of the clean face's values are from a cell of another width."], "run_times": ["a search for a fragment's layers with the learned potential PET-MAD (175 atoms): 1,630 s on 16 vCPUs (AMD EPYC).", "anneals by molecular dynamics, and relaxations with a learned potential, and not DFT (130 atoms): 56 s on one shared H100.", "relaxations with a learned potential, and not DFT, 2 runs (130 to 131 atoms): 2 s each on one shared H100.", "rev-vdW-DF2 relaxation of a slab in our DFT code, 8 runs (130 to 131 atoms): 276 to 490 s each on 16 vCPUs (AMD EPYC, Intel Xeon).", "rev-vdW-DF2 single point on a slab in our DFT code, with a search for lower electronic states, 3 runs (130 to 131 atoms): 67 to 724 s each on 16 vCPUs (AMD EPYC).", "a search for a fragment's poses with the learned potential PET-MAD (101 atoms): 42 s on 16 vCPUs (AMD EPYC).", "a search for a fragment's poses among spectators with the learned potential PET-MAD (131 atoms): 185 s on 16 vCPUs (AMD EPYC).", "r²SCAN+rVV10 single point on a slab in our DFT code, with a search for lower electronic states, 2 runs (130 to 131 atoms): 367 to 1,180 s each on 16 vCPUs (AMD EPYC, Intel Xeon).", "optB88-vdW single point on a slab in our DFT code, with a search for lower electronic states, 2 runs (130 to 131 atoms): 108 to 459 s each on 16 vCPUs (AMD EPYC, Intel Xeon).", "RPBE single point on a slab in our DFT code, with a search for lower electronic states, 2 runs (130 to 131 atoms): 101 to 120 s each on 16 vCPUs (AMD EPYC, Intel Xeon).", "rev-vdW-DF2 force constants of an adsorbate by finite differences in our DFT code (131 atoms): 196 s on 16 vCPUs (AMD EPYC)."]}